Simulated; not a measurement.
{"subject": "A step of wet etching: the Si–Ge bond of SiF₃–GeH₃, attacked in water by HF, with 3 further water molecules", "context": "The cluster is a free molecule that stands for one site of SiGe, with no lattice to hold it. The etchant is met in dilute HF. Clusters and etchants are crossed systematically, so this needn't be a workable etch, and one step's rate isn't a film's etch rate.", "cluster_smiles": "F[Si:1](F)(F)[GeH3:2]", "etchant_smiles": "[FH:3]", "numbered_atoms": "1 is the centre, 2 leaves it, and 3 or an atom like it attacks. Protons on N, O, S and halogens are free to move, so the names are of the starting forms.", "total_charge": 0, "method": {"search": "A learned potential (OrbMol-v2), with a correction for the solvent that we fitted to DFT, searched at random for the complexes, intermediates and saddles, with protons passing directly or by way of the other molecules. It kept only paths on which the named etchant breaks the named bond, though a water may bind the centre too, and which leave the cluster's other bonds whole. So an attack by another of the molecules, on another bond or on a capping group may be faster. Most of that search ran on a quicker network that we taught to copy the potential, which then refined the lowest. All structures are closed shells, so no path by way of radicals, or of the solid's own electrons and holes, was searched.", "structures_and_vibrations": "B3LYP-D4 in PySCF, in a C-PCM continuum of water with SMD's radii (but at least 2 Å for metals), then converged the lowest candidates, followed each saddle downhill to both its ends by relaxations in short steps, and gave the vibrations, by differences of its forces. Its basis is def2-SVP on H to F, and def2-TZVP on heavier atoms without the main groups' f functions, with diffuse functions on N, chalcogens and halogens. Every structure, vibration and energy here is from DFT or beyond. ", "energies": "Final energies are single points by PySCF, in the def2-TZVPD basis with density fitting, in SMD's continuum of water at 25 °C, with SMD18's radii for Br and I and at least 2 Å for each metal. Elements past Kr have def2's scalar-relativistic core potentials, and there is no other relativity, no spin–orbit coupling and no counterpoise correction. The second continuum is C-PCM, with 1.2 times the van der Waals radii (1.32 Å for H, and at least 2.4 Å for metals) and no surface tensions. The values in a vacuum are on the same structures. There most ions with two or more negative charges don't bind their last electrons, which only the basis holds in. CCSD(T) is a composite estimate of its basis limit in a vacuum, with ωB97M-V's solvation energy added: Hartree–Fock in quadruple zeta, MP2's correlation extrapolated from triple and quadruple zeta (both by PySCF), and Psi4's DLPNO-CCSD(T) less its local MP2 in triple zeta, with its normal cut-offs, but for a tight one on pairs and looser ones on triples. The bases are jun-cc-pV(n+d)Z for H, B to F and Al to Cl, cc-pwCVnZ for the d block, and aug-cc-pwCVnZ less its highest diffuse shell for the heavier p block, with core potentials from Cu on. The d block's outer cores and the heavier p block's d shells are correlated, and other cores are frozen. On 14 small reactions of ours, the local approximation was 0.014 eV (0.6% of their mean size) from canonical CCSD(T) on average, and at most 0.04 eV (3%), and bound every complex a little too weakly.", "charges_and_bond_orders": "Charges, Wiberg's bond orders (both in intrinsic atomic orbitals) and frontier levels are ωB97M-V's in SMD. Atoms are numbered by their lines in that point's own structure, and angles are in degrees.", "free_energies": "A free energy adds to each method's energy the zero-point and thermal terms of a rigid rotor and harmonic oscillator, with Grimme's free-rotor entropy for soft modes, at 1 mol/L. Each state is the lowest arrangement that was found for it, with no symmetry number or entropy of conformers, so values are for one bond. Changes of conformer and of hydrogen bonds, the moves of protons away from an intermediate's centre or within the reactants' and products' complexes, and a metal's uptake of water are all taken to be fast.", "barriers_and_rates": "The barrier is the largest rise in free energy along the path, from the separate reactants, their complex, or any intermediate that is reached before that rise's top. B3LYP-D4, with estimated thermal terms, judges which minima off the path are so reached. But where such a minimum seemed deep enough to raise the barrier, and its way in lay within about 30 kJ/mol of that top, ωB97M-V at 25 °C settles it for all methods. Every method's barrier is along the path that is lowest by ωB97M-V, which needn't be its own lowest. Rates are Eyring's, with no tunnelling or recrossing. The continuum is that of pure water at 25 °C at every temperature, which is a rough stand-in for a hot or concentrated bath, and its own entropy is counted in the energy. Bringing molecules together costs a gas's entropy here, so a barrier from the separate reactants probably grows too fast with temperature, by roughly 15 kJ/mol in 100 K, and these rates give no reliable activation energy."}, "known_errors": "These calculations missed their check against measurements, in every method. On 31 measured rates of molecules in water, ωB97M-V's barriers are 13 kJ/mol (17%) off on average, which is over a hundredfold in rate. It orders 49 of 53 clearly different pairs of molecules' rates rightly, but its differences are about as far off as the measured ones are large. Against 19 etch rates of Si, Ge and their compounds, each taken as one site's barrier, it's 27 kJ/mol (30%) off, and orders only 16 of 21 clear pairs rightly, so it doesn't predict selectivities. Its 22 activation energies are 30 kJ/mol (51%) too low on average. No molecule tested an oxidation, fluoride's attack on Si, or any bond of Si or Ge but Si–O, and nothing tested HfO₂, ZrO₂, a low-k film or any III–V compound but AlN. For bonds of Ge, ωB97M-V rightly makes SiGe slower than Si in TMAH, but with a barrier 40 kJ/mol (46%) too high. That of Ge in H₂O₂ is 57 (83%) too high, which wrongly makes it slower than Si there, though it really etches far faster. In our own tests, three new searches in place of the one, with an earlier and less thorough way of following them up, moved 102 barriers by 4 kJ/mol (6%) on average, 13 of them by over 10, and by at most 26. Converging and vibrating the structures again in a triple-zeta basis on every atom moved 21 smaller cases' barriers by 1.2 kJ/mol (1.4%) on average, and by at most 4. The forces leave out the grid's response. Adding it, on a finer grid, moved 34 structures' free energies by 0.3 kJ/mol on average (0.4% of a typical barrier), and by at most 3.", "separate_reactants": {"about": "The zero of every level is the cluster alone at 1 mol/L, and the etchant together with its waters at 1 mol/L, each in the continuum.", "cluster": {"centre": "Si2", "centre's_charge": 1.71, "centre's_neighbours": [{"atoms": "Si2–Ge5", "group": "GeH₃, which leaves", "length_ang": 2.375, "bond_order": 0.94, "charge": 0.2}, {"atoms": "Si2–F1", "group": "F", "length_ang": 1.605, "bond_order": 0.64, "charge": -0.58, "hydrogen_bonds_accepted": 0, "angle_from_the_leaving_atom": 114}, {"atoms": "Si2–F3", "group": "F", "length_ang": 1.605, "bond_order": 0.64, "charge": -0.58, "hydrogen_bonds_accepted": 0, "angle_from_the_leaving_atom": 114}, {"atoms": "Si2–F4", "group": "F", "length_ang": 1.605, "bond_order": 0.64, "charge": -0.58, "hydrogen_bonds_accepted": 0, "angle_from_the_leaving_atom": 114}], "highest_filled_eV": -11.028, "lowest_empty_eV": 0.856}, "etchant_with_its_waters": {"molecules": "HF + 3 H₂O", "highest_filled_eV": -11.694}}, "mechanism": "associative: the centre takes a new group, and the bond breaks afterwards", "lowest_path_found": [{"point": "the reactants' complex", "molecules": "GeSiH₃F₃ + HF + 3 H₂O", "free_energy_at_25_C_kJ_per_mol": {"ωB97M-V": 31.9, "PBE0-D3(BJ)": 35.2, "r²SCAN-D4": 30.8, "LC-ωPBE-D3(BJ)": 34.9, "CCSD(T)": 36.5, "ωB97M-V in C-PCM": 31.9}, "energy_without_thermal_terms_by_ωB97M-V_kJ_per_mol": -19.8, "centre": "Si2", "centre's_charge": 1.68, "centre's_neighbours": [{"atoms": "Si2–Ge5", "group": "GeH₃, which leaves", "length_ang": 2.372, "bond_order": 0.93, "charge": 0.2}, {"atoms": "Si2–F1", "group": "F", "length_ang": 1.622, "bond_order": 0.61, "charge": -0.59, "hydrogen_bonds_accepted": 0, "angle_from_the_leaving_atom": 108}, {"atoms": "Si2–F3", "group": "F", "length_ang": 1.607, "bond_order": 0.64, "charge": -0.58, "hydrogen_bonds_accepted": 0, "angle_from_the_leaving_atom": 118}, {"atoms": "Si2–F4", "group": "F", "length_ang": 1.607, "bond_order": 0.64, "charge": -0.58, "hydrogen_bonds_accepted": 0, "angle_from_the_leaving_atom": 118}]}, {"point": "saddle 1", "what": "Between the two ends of its descents, Si2–F6 forms, H13 moves from F6 to O7 and H14 moves from O7 to O9.", "unstable_mode_per_cm": "101i", "that_mode_mostly_changes": ["Si2–F6", "F6–H13", "O7–H13"], "free_energy_at_25_C_kJ_per_mol": {"ωB97M-V": 36.5, "PBE0-D3(BJ)": 38.2, "r²SCAN-D4": 30.0, "LC-ωPBE-D3(BJ)": 38.0, "CCSD(T)": 46.9, "ωB97M-V in C-PCM": 46.5}, "energy_without_thermal_terms_by_ωB97M-V_kJ_per_mol": -17.2, "centre": "Si2", "centre's_charge": 1.69, "centre's_neighbours": [{"atoms": "Si2–Ge5", "group": "GeH₃, which leaves", "length_ang": 2.374, "bond_order": 0.93, "charge": 0.2}, {"atoms": "Si2–F1", "group": "F", "length_ang": 1.608, "bond_order": 0.64, "charge": -0.58, "hydrogen_bonds_accepted": 0, "angle_from_the_leaving_atom": 119}, {"atoms": "Si2–F3", "group": "F", "length_ang": 1.629, "bond_order": 0.6, "charge": -0.6, "hydrogen_bonds_accepted": 0, "angle_from_the_leaving_atom": 106}, {"atoms": "Si2–F4", "group": "F", "length_ang": 1.608, "bond_order": 0.64, "charge": -0.58, "hydrogen_bonds_accepted": 0, "angle_from_the_leaving_atom": 120}, {"atoms": "Si2–F6", "group": "F", "length_ang": 2.454, "bond_order": 0.12, "charge": -0.6, "hydrogen_bonds_accepted": 2, "angle_from_the_leaving_atom": 78}], "other_changing_bonds": [{"atoms": "F6–H13", "length_ang": 1.217, "bond_order": 0.34}, {"atoms": "O7–H13", "length_ang": 1.141, "bond_order": 0.49}, {"atoms": "O7–H14", "length_ang": 1.026, "bond_order": 0.65}, {"atoms": "O9–H14", "length_ang": 1.555, "bond_order": 0.18}]}, {"point": "intermediate 1", "what": "an adduct", "molecules": "GeSiH₃F₄⁻ + H₃O⁺ + 2 H₂O", "free_energy_at_25_C_kJ_per_mol": {"ωB97M-V": 7.1, "PBE0-D3(BJ)": 9.7, "r²SCAN-D4": 3.4, "LC-ωPBE-D3(BJ)": 8.5, "CCSD(T)": 15.5, "ωB97M-V in C-PCM": 20.9}, "energy_without_thermal_terms_by_ωB97M-V_kJ_per_mol": -50.4, "centre": "Si2", "centre's_charge": 1.72, "centre's_neighbours": [{"atoms": "Si2–Ge5", "group": "GeH₃, which leaves", "length_ang": 2.39, "bond_order": 0.89, "charge": 0.12}, {"atoms": "Si2–F1", "group": "F", "length_ang": 1.654, "bond_order": 0.58, "charge": -0.59, "hydrogen_bonds_accepted": 1, "angle_from_the_leaving_atom": 122}, {"atoms": "Si2–F3", "group": "F", "length_ang": 1.763, "bond_order": 0.44, "charge": -0.61, "hydrogen_bonds_accepted": 1, "angle_from_the_leaving_atom": 90}, {"atoms": "Si2–F4", "group": "F", "length_ang": 1.695, "bond_order": 0.52, "charge": -0.64, "hydrogen_bonds_accepted": 0, "angle_from_the_leaving_atom": 93}, {"atoms": "Si2–F6", "group": "F", "length_ang": 1.638, "bond_order": 0.6, "charge": -0.6, "hydrogen_bonds_accepted": 0, "angle_from_the_leaving_atom": 125}]}, {"point": "saddle 2", "what": "Between the two ends of its descents, Si2–Ge5 breaks.", "unstable_mode_per_cm": "123i", "that_mode_mostly_changes": ["Si2–Ge5"], "free_energy_at_25_C_kJ_per_mol": {"ωB97M-V": 87.7, "PBE0-D3(BJ)": 92.6, "r²SCAN-D4": 77.9, "LC-ωPBE-D3(BJ)": 108.8, "CCSD(T)": 93.4, "ωB97M-V in C-PCM": 95.6}, "energy_without_thermal_terms_by_ωB97M-V_kJ_per_mol": 42.6, "centre": "Si2", "centre's_charge": 2.13, "centre's_neighbours": [{"atoms": "Si2–Ge5", "group": "GeH₃, which leaves", "length_ang": 3.283, "bond_order": 0.17, "charge": -0.35}, {"atoms": "Si2–F1", "group": "F", "length_ang": 1.58, "bond_order": 0.67, "charge": -0.56, "hydrogen_bonds_accepted": 0, "angle_from_the_leaving_atom": 79}, {"atoms": "Si2–F3", "group": "F", "length_ang": 1.596, "bond_order": 0.65, "charge": -0.58, "hydrogen_bonds_accepted": 0, "angle_from_the_leaving_atom": 173}, {"atoms": "Si2–F4", "group": "F", "length_ang": 1.581, "bond_order": 0.67, "charge": -0.55, "hydrogen_bonds_accepted": 0, "angle_from_the_leaving_atom": 70}, {"atoms": "Si2–F6", "group": "F", "length_ang": 1.58, "bond_order": 0.67, "charge": -0.56, "hydrogen_bonds_accepted": 0, "angle_from_the_leaving_atom": 82}]}, {"point": "intermediate 2", "what": "an intermediate with the bond broken and a new group on the centre", "molecules": "SiF₄ + GeH₃⁻ + H₃O⁺ + 2 H₂O", "free_energy_at_25_C_kJ_per_mol": {"ωB97M-V": 70.3, "PBE0-D3(BJ)": 75.4, "r²SCAN-D4": 59.6, "LC-ωPBE-D3(BJ)": 90.6, "CCSD(T)": 70.6, "ωB97M-V in C-PCM": 74.1}, "energy_without_thermal_terms_by_ωB97M-V_kJ_per_mol": 34.7, "centre": "Si2", "centre's_charge": 2.2, "centre's_neighbours": [{"atoms": "Si2–Ge5", "group": "GeH₃, which leaves", "length_ang": 3.865, "bond_order": 0, "charge": -0.33}, {"atoms": "Si2–F1", "group": "F", "length_ang": 1.571, "bond_order": 0.68, "charge": -0.55, "hydrogen_bonds_accepted": 0, "angle_from_the_leaving_atom": 71}, {"atoms": "Si2–F3", "group": "F", "length_ang": 1.575, "bond_order": 0.68, "charge": -0.56, "hydrogen_bonds_accepted": 0, "angle_from_the_leaving_atom": 173}, {"atoms": "Si2–F4", "group": "F", "length_ang": 1.571, "bond_order": 0.68, "charge": -0.55, "hydrogen_bonds_accepted": 0, "angle_from_the_leaving_atom": 66}, {"atoms": "Si2–F6", "group": "F", "length_ang": 1.57, "bond_order": 0.68, "charge": -0.55, "hydrogen_bonds_accepted": 0, "angle_from_the_leaving_atom": 78}], "imaginary_modes_counted_as_real_per_cm": ["25i"]}, {"point": "saddle 3", "what": "Between the two ends of its descents, Si2–O7 forms, H13 moves from O7 to O9 and H18 moves from O9 to Ge5.", "unstable_mode_per_cm": "522i", "that_mode_mostly_changes": ["O9–H13", "O7–H13"], "free_energy_at_25_C_kJ_per_mol": {"ωB97M-V": 77.0, "PBE0-D3(BJ)": 78.5, "r²SCAN-D4": 62.8, "LC-ωPBE-D3(BJ)": 98.0, "CCSD(T)": 80.4, "ωB97M-V in C-PCM": 84.4}, "energy_without_thermal_terms_by_ωB97M-V_kJ_per_mol": 39.2, "centre": "Si2", "centre's_charge": 2.21, "centre's_neighbours": [{"atoms": "Si2–Ge5", "group": "GeH₃, which leaves", "length_ang": 3.99, "bond_order": 0, "charge": -0.34}, {"atoms": "Si2–F1", "group": "F", "length_ang": 1.575, "bond_order": 0.68, "charge": -0.56, "hydrogen_bonds_accepted": 0, "angle_from_the_leaving_atom": 163}, {"atoms": "Si2–F3", "group": "F", "length_ang": 1.572, "bond_order": 0.68, "charge": -0.56, "hydrogen_bonds_accepted": 0, "angle_from_the_leaving_atom": 88}, {"atoms": "Si2–F4", "group": "F", "length_ang": 1.57, "bond_order": 0.68, "charge": -0.55, "hydrogen_bonds_accepted": 0, "angle_from_the_leaving_atom": 63}, {"atoms": "Si2–F6", "group": "F", "length_ang": 1.57, "bond_order": 0.68, "charge": -0.55, "hydrogen_bonds_accepted": 0, "angle_from_the_leaving_atom": 66}], "other_changing_bonds": [{"atoms": "Ge5–H18", "length_ang": 2.228, "bond_order": 0.2}, {"atoms": "O7–H13", "length_ang": 1.193, "bond_order": 0.43}, {"atoms": "O9–H13", "length_ang": 1.225, "bond_order": 0.41}, {"atoms": "O9–H18", "length_ang": 1.029, "bond_order": 0.66}]}, {"point": "the products' complex", "molecules": "SiH₄O₂F₄ + GeH₄ + H₂O", "free_energy_at_25_C_kJ_per_mol": {"ωB97M-V": -92.6, "PBE0-D3(BJ)": -66.1, "r²SCAN-D4": -88.1, "LC-ωPBE-D3(BJ)": -82.7, "CCSD(T)": -85.7, "ωB97M-V in C-PCM": -80.4}, "energy_without_thermal_terms_by_ωB97M-V_kJ_per_mol": -155.4, "centre": "Si2", "centre's_charge": 2.02, "centre's_neighbours": [{"atoms": "Si2–Ge5", "group": "GeH₄, which leaves", "length_ang": 4.6, "bond_order": 0, "charge": 0.39}, {"atoms": "Si2–F1", "group": "F", "length_ang": 1.667, "bond_order": 0.54, "charge": -0.63, "hydrogen_bonds_accepted": 0}, {"atoms": "Si2–F3", "group": "F", "length_ang": 1.657, "bond_order": 0.56, "charge": -0.63, "hydrogen_bonds_accepted": 0}, {"atoms": "Si2–F4", "group": "F", "length_ang": 1.657, "bond_order": 0.56, "charge": -0.63, "hydrogen_bonds_accepted": 0}, {"atoms": "Si2–F6", "group": "F", "length_ang": 1.66, "bond_order": 0.54, "charge": -0.64, "hydrogen_bonds_accepted": 0}, {"atoms": "Si2–O7", "group": "OH₂", "length_ang": 1.922, "bond_order": 0.38, "charge": -0.68, "hydrogen_bonds_accepted": 0}, {"atoms": "Si2–O9", "group": "OH₂", "length_ang": 1.923, "bond_order": 0.38, "charge": -0.68, "hydrogen_bonds_accepted": 0}]}], "barrier": {"at_25_C_kJ_per_mol": {"ωB97M-V": 87.7, "PBE0-D3(BJ)": 92.6, "r²SCAN-D4": 77.9, "LC-ωPBE-D3(BJ)": 108.8, "CCSD(T)": 93.4, "ωB97M-V in C-PCM": 95.6}, "range_over_the_methods_kJ_per_mol": 30.9, "that_range_as_percent_of_ωB97M-V's_barrier": 35, "by_ωB97M-V_it_runs": "from the separate reactants to saddle 2", "its_parts_by_ωB97M-V_kJ_per_mol": {"energy_in_a_vacuum": 112.1, "the_continuum": -69.6, "zero_point_energy": 0.3, "thermal_enthalpy": 3.7, "minus_T_times_entropy": 41.2}, "the_same_rise_by_the_structures'_B3LYP-D4_kJ_per_mol": 113.6}, "rates": [{"celsius": 25, "barrier_by_ωB97M-V_kJ_per_mol": 87.7, "log10_of_the_rate_per_second_with_1_mol_per_L_of_etchant": {"ωB97M-V": -2.6, "PBE0-D3(BJ)": -3.4, "r²SCAN-D4": -0.9, "LC-ωPBE-D3(BJ)": -6.3, "CCSD(T)": -3.6, "ωB97M-V in C-PCM": -4.0}, "log10_of_the_dilute_rate_constant_from_the_separate_reactants_by_ωB97M-V_L_per_mol_s": -2.6}, {"celsius": 80, "barrier_by_ωB97M-V_kJ_per_mol": 96.4, "log10_of_the_rate_per_second_with_1_mol_per_L_of_etchant": {"ωB97M-V": -1.4, "PBE0-D3(BJ)": -2.1, "r²SCAN-D4": 0.1, "LC-ωPBE-D3(BJ)": -4.5, "CCSD(T)": -2.2, "ωB97M-V in C-PCM": -2.6}}], "other_minima": [{"point": "intermediate 3", "what": "an adduct", "molecules": "GeSiH₄OF₃⁻ + HF + H₃O⁺ + H₂O", "free_energy_at_25_C_kJ_per_mol": {"ωB97M-V": 36.2, "PBE0-D3(BJ)": 33.8, "r²SCAN-D4": 25.5, "LC-ωPBE-D3(BJ)": 32.6, "CCSD(T)": 48.8, "ωB97M-V in C-PCM": 43.8}, "energy_without_thermal_terms_by_ωB97M-V_kJ_per_mol": -17.4, "centre": "Si2", "centre's_charge": 1.68, "centre's_neighbours": [{"atoms": "Si2–Ge5", "group": "GeH₃, which leaves", "length_ang": 2.389, "bond_order": 0.88, "charge": 0.12}, {"atoms": "Si2–F1", "group": "F", "length_ang": 1.707, "bond_order": 0.5, "charge": -0.65, "hydrogen_bonds_accepted": 0, "angle_from_the_leaving_atom": 94}, {"atoms": "Si2–F3", "group": "F", "length_ang": 1.75, "bond_order": 0.45, "charge": -0.61, "hydrogen_bonds_accepted": 1, "angle_from_the_leaving_atom": 89}, {"atoms": "Si2–F4", "group": "F", "length_ang": 1.644, "bond_order": 0.59, "charge": -0.6, "hydrogen_bonds_accepted": 0, "angle_from_the_leaving_atom": 121}, {"atoms": "Si2–O8", "group": "OH", "length_ang": 1.699, "bond_order": 0.65, "charge": -0.82, "hydrogen_bonds_accepted": 1, "angle_from_the_leaving_atom": 124}]}], "net_reaction": {"about": "That bond's reaction with the neutral reagent, between separate molecules in the continuum with no explicit water, each at 1 mol/L but for water, which is pure. Against eight measured equilibria, ωB97M-V's net reactions are 28 kJ/mol (109%) too favourable for the four in which HF replaces a borate's OH, and 6 (47%) off on average for the rest. Against the NBS tables (Wagman et al., J. Phys. Chem. Ref. Data 11, Suppl. 2, 1982), ωB97M-V in SMD hydrates a lone HF 14 kJ/mol (43%) too weakly, and a water 4 kJ/mol (16%) too strongly, which by itself makes the side with HF too high.", "smiles": "F + F[Si](F)(F)[GeH3] >> F[Si](F)(F)F + [GeH4]", "free_energy_at_25_C_kJ_per_mol": {"ωB97M-V": -112.9, "PBE0-D3(BJ)": -99.6, "r²SCAN-D4": -118.3, "LC-ωPBE-D3(BJ)": -102.7, "CCSD(T)": -116.9, "ωB97M-V in C-PCM": -119.3}, "energy_without_thermal_terms_by_ωB97M-V_kJ_per_mol": -106.6}, "other_saddles_or_held_points": {"about": "These are the structures' own B3LYP-D4 energies, with no thermal terms, above the reactants' complex. None is on the paths above.", "list": [{"between": ["the reactants' complex", "intermediate 3"], "is_a_saddle": true, "energy_kJ_per_mol": 41.7, "changing_bonds_ang": ["Si–O 2.29"]}, {"between": ["the products' complex", "an intermediate with the bond broken and a new group on the centre"], "is_a_saddle": true, "energy_kJ_per_mol": 58.4, "changing_bonds_ang": ["Ge–H 1.98", "O–H 1.13"]}, {"between": ["the products' complex", "an adduct"], "is_a_saddle": true, "energy_kJ_per_mol": 74.9, "changing_bonds_ang": ["Si–Ge 3.13", "Ge–H 2.18", "O–H 1.04"]}, {"between": ["an intermediate with the bond broken and a new group on the centre", "an adduct"], "is_a_saddle": true, "energy_kJ_per_mol": 86.0, "changing_bonds_ang": ["Si–Ge 3.72"]}, {"between": ["intermediate 3", "an adduct"], "is_a_saddle": true, "energy_kJ_per_mol": 92.7, "changing_bonds_ang": ["Si–F 2.38", "F–H 1.31", "O–H 1.09"]}, {"between": ["the products' complex", "intermediate 1"], "is_a_saddle": true, "energy_kJ_per_mol": 95.5, "changing_bonds_ang": ["Si–Ge 3.26", "Si–O 1.92", "Ge–H 2.24", "O–H 1.04"]}, {"between": ["intermediate 1", "an intermediate with the bond broken and a new group on the centre"], "is_a_saddle": true, "energy_kJ_per_mol": 100.5, "changing_bonds_ang": ["Si–Ge 3.44", "Si–O 1.94", "O–H 1.10", "O–H 1.35"]}]}, "starts_in_the_search": 8564, "series": ["Si–GeH₃, with F or GeH₃ on the centre, in which what changes is the number of GeH₃ groups on the centre", "Si–GeH₃, with H or F on the centre, in which what changes is the number of F groups on the centre", "Si–GeH₃, with OH or F on the centre, in which what changes is the number of F groups on the centre", "MF₃–M′H₃, in which what changes is the elements M and M′", "SiF₃–GeH₃ with each etchant"], "structures_ang": {"the separate cluster": ["F -0.537 0.198 -2.225", "Si 0.325 -0.375 -0.998", "F 0.239 -1.971 -1.153", "F 1.845 -0.012 -1.363", "Ge -0.368 0.425 1.128", "H -0.158 1.944 1.137", "H 0.503 -0.270 2.182", "H -1.849 0.060 1.293"], "the reactants' complex": ["F -0.534 -2.579 -2.493", "Si -0.064 -1.667 -1.237", "F -0.339 -2.670 -0.011", "F -1.214 -0.546 -1.225", "Ge 2.163 -0.950 -1.625", "F -2.432 2.176 0.989", "O -2.037 -0.034 1.901", "O 0.245 2.428 0.215", "O 0.453 -0.185 0.910", "H 2.655 -1.559 -2.949", "H 3.037 -1.428 -0.459", "H 2.159 0.582 -1.710", "H -2.298 1.251 1.397", "H -2.065 -0.038 2.871", "H -1.087 -0.201 1.651", "H 0.333 2.537 -0.744", "H -0.717 2.486 0.391", "H 1.227 -0.378 1.461", "H 0.515 0.777 0.669"], "saddle 1": ["F -0.464 2.079 2.596", "Si -0.955 0.564 2.370", "F -1.380 0.178 3.894", "F -2.407 0.596 1.679", "Ge 0.621 -1.080 1.702", "F -0.450 1.262 0.072", "O 1.566 1.160 -1.142", "O -1.685 -0.413 -1.663", "O 0.774 -0.608 -2.833", "H 1.961 -0.383 1.422", "H 0.109 -1.785 0.441", "H 0.786 -2.091 2.850", "H 0.614 1.237 -0.517", "H 1.350 0.462 -1.863", "H 2.265 0.782 -0.580", "H -1.932 -1.223 -1.191", "H -1.343 0.191 -0.965", "H -0.168 -0.627 -2.519", "H 0.738 -0.302 -3.753"], "intermediate 1": ["F -1.412 1.967 0.146", "Si -0.313 1.754 1.363", "F -0.979 0.138 1.597", "F 0.257 3.334 1.134", "Ge 1.840 0.796 0.960", "F -0.909 2.151 2.836", "O 1.151 -2.634 -0.728", "O -1.652 0.211 -2.069", "O -1.148 -1.587 -0.334", "H 2.992 1.787 1.225", "H 2.084 -0.469 1.810", "H 1.934 0.368 -0.523", "H 1.216 -3.089 -1.584", "H -1.677 0.985 -1.474", "H -0.223 -2.005 -0.513", "H -2.538 0.159 -2.463", "H 1.818 -1.928 -0.765", "H -1.368 -0.927 -1.098", "H -1.071 -1.012 0.480"], "saddle 2": ["F 1.543 -0.976 1.530", "Si 0.907 0.388 2.013", "F 0.536 0.079 3.534", "F 1.925 1.591 2.134", "Ge 1.982 1.241 -0.969", "F -0.492 0.769 1.385", "O -2.539 0.787 -1.461", "O -0.545 -0.813 -1.313", "O -1.049 -2.565 0.493", "H 3.525 1.104 -0.632", "H 2.122 1.139 -2.549", "H 1.893 2.822 -0.886", "H -1.361 -0.187 -1.368", "H -2.821 1.078 -0.578", "H -0.245 -2.905 0.918", "H -1.579 -2.196 1.219", "H 0.248 -0.236 -1.040", "H -0.723 -1.504 -0.573", "H -3.329 0.384 -1.858"], "intermediate 2": ["F 1.462 -0.827 1.767", "Si 0.684 0.458 2.226", "F 0.301 0.289 3.744", "F 1.600 1.727 2.078", "Ge 2.016 1.027 -1.358", "F -0.637 0.650 1.401", "O -2.629 0.912 -1.043", "O -0.643 -0.721 -1.434", "O -0.749 -2.623 0.343", "H 3.301 0.746 -0.466", "H 2.772 1.067 -2.755", "H 1.975 2.599 -1.127", "H -1.428 -0.094 -1.271", "H -3.064 0.775 -0.186", "H 0.112 -2.805 0.753", "H -1.336 -2.405 1.085", "H 0.254 -0.148 -1.340", "H -0.658 -1.439 -0.714", "H -3.334 0.810 -1.702"], "saddle 3": ["F 3.691 -1.141 0.587", "Si 2.153 -1.402 0.809", "F 1.975 -2.839 1.419", "F 1.432 -1.304 -0.582", "Ge -1.820 -1.040 0.815", "F 1.606 -0.316 1.802", "O 0.630 2.063 -0.864", "O -0.509 0.290 -2.401", "O -0.579 1.929 1.225", "H -1.905 -1.404 -0.748", "H -3.149 -1.827 1.204", "H -0.824 -2.239 1.164", "H 0.048 2.013 0.176", "H -1.158 0.696 -2.998", "H 0.219 1.371 -1.483", "H 1.563 1.821 -0.735", "H -1.033 -0.299 -1.819", "H -1.062 1.021 1.193", "H -1.278 2.606 1.236"], "the products' complex": ["F 0.356 1.516 -1.370", "Si 1.684 1.066 -0.468", "F 2.093 2.628 -0.098", "F 2.673 0.944 -1.791", "Ge -2.736 -0.167 -0.801", "F 2.785 0.395 0.579", "O 0.503 1.059 1.049", "O 0.462 -1.531 1.688", "O 1.128 -0.750 -0.774", "H -2.171 -0.125 0.629", "H -4.135 -0.808 -0.778", "H -2.833 1.261 -1.361", "H 0.913 -1.266 0.051", "H 1.097 -1.934 2.303", "H -0.401 1.366 0.858", "H 0.413 0.176 1.501", "H -0.387 -1.974 1.849", "H -1.809 -1.011 -1.696", "H 0.363 -0.845 -1.369"], "intermediate 3": ["F 1.824 -2.483 0.169", "Si 1.159 -0.914 0.276", "F 0.426 0.675 0.321", "F 2.108 -0.403 -0.965", "Ge 1.839 -0.612 2.547", "F -2.149 1.386 -2.391", "O -2.534 -0.411 -0.649", "O -0.359 -1.510 -0.202", "O -0.015 2.203 -1.783", "H 2.637 -1.801 3.125", "H 0.606 -0.399 3.455", "H 2.717 0.652 2.695", "H -1.182 1.796 -2.133", "H -1.588 -0.859 -0.441", "H -2.861 0.010 0.167", "H -0.401 -2.467 -0.354", "H -2.414 0.316 -1.347", "H 0.227 1.686 -0.972", "H -0.041 3.137 -1.517"]}, "run_times": ["search by a learned potential (OrbMol-v2) plus a model of solvation, 3 runs (11 to 19 atoms): 125 to 1,211 s each on 16 vCPUs (AMD EPYC).", "convergence of saddles, with the descents to their ends, by B3LYP-D4 in C-PCM water, in PySCF, 12 runs (19 atoms): 180 to 1,069 s each on 8 vCPUs (AMD EPYC, Intel Xeon).", "relaxation of the lowest candidates by B3LYP-D4 in C-PCM water, in PySCF, 9 runs (19 atoms): 39 to 707 s each on 8 vCPUs (AMD EPYC, Intel Xeon).", "vibrations by B3LYP-D4 in C-PCM water, in PySCF, 9 runs (19 atoms): 256 to 443 s each on 16 vCPUs (AMD EPYC, Intel Xeon).", "def2-TZVPD single points in PySCF, in four functionals in SMD water, and in ωB97M-V also in C-PCM and a vacuum, 20 runs (2 to 19 atoms): 11 to 522 s each on 4 vCPUs (AMD EPYC, Intel Xeon).", "search by a learned potential (OrbMol-v2) plus a model of solvation, 4 runs (2 to 8 atoms): 11 to 22 s each on 4 vCPUs (AMD EPYC, Intel Xeon).", "relaxation of the lowest candidates by B3LYP-D4 in C-PCM water, in PySCF, 9 runs (2 to 11 atoms): 12 to 117 s each on 4 vCPUs (AMD EPYC, Intel Xeon).", "vibrations by B3LYP-D4 in C-PCM water, in PySCF, 6 runs (2 to 11 atoms): 7 to 113 s each on 4 vCPUs (AMD EPYC, Intel Xeon)."]}